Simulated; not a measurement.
{"formula": "Cu3PO4", "space_group": "I-42m", "property": "optical response and colour of a metal", "method": {"name": "r²SCAN", "program": "dft", "known_error": "In our tests on 21 metals, its reflectance near 633 nm missed the measured one by 4 percentage points in the median, but by 19 to 28 in copper, TiN and AuAl₂, and in an earlier test by 38 in VN."}, "notes": ["The spectrum is that of independent particles, without local fields or spin–orbit coupling. The free electrons' damping isn't calculated, but taken as 0.1 eV. The transitions between bands are smeared by 0.1 eV, and their lifetimes, which would smooth peaks and dips, are left out.", "A reflectance is a flat surface's at normal incidence, and the colour is that of its mirror reflection in daylight. They and ε are means over polarisations. The film is free-standing and has that mean ε, and the sunlight is AM1.5G. The sphere is far smaller than the wavelength, and a value for a range is a mean over photon energy.", "r²SCAN puts the filled d bands of Cu too high, so any transitions from them begin too low, in a true metal by some tenths of an eV. Correlation, which makes the electrons of a narrow d band heavier, is left out, so the real plasma energies are probably lower.", "The remaining notes are on the crystal's structure and ground state.", "r²SCAN binds monovalent Cu in oxides too weakly against divalent Cu and the metal, by about 0.1 eV for each Cu atom in our test against measurement. So it makes Cu₂O unstable against CuO and Cu, though the real one is stable.", "r²SCAN puts Cu's and Ag's filled d levels too high, so such a compound's gap is typically 0.8 to 1.5 eV too narrow, and can close."], "caution": "Some of these results are doubtful; see the notes after them.", "structure": {"cell": {"a": 4.467, "c": 8.938}, "sites": [["Cu", "2a", 0, 0, 0], ["Cu", "4d", 0, 0.5, 0.25], ["P", "2b", 0, 0, 0.5], ["O", "8i", 0.3002, 0.3002, 0.1001]], "relaxed_in": "r²SCAN", "starting_structure": "a guess, made by putting other elements into a known structure and scaling its cell"}, "values": {"unscreened_plasma_energy_of_free_electrons_eV": null, "polarisation_of_plasmon_and_onset": "none, as they are those of the mean ε", "lowest_plasmon_eV": null, "interband_onset_eV": 0.3, "reflectance_percent": {"450 nm": 13, "550 nm": 13, "633 nm": 13, "650 nm": 13}, "permittivity_at_633_nm": {"ε1": 4.2, "ε2": 1.2}, "interband_ε2": {"0.5 eV": 2.1, "0.75 eV": 1.6, "1 eV": 1.3, "1.25 eV": 1.2, "1.5 eV": 1.2, "2 eV": 1.2, "3 eV": 1.1, "5 eV": 2.1}, "colour_CIELAB": {"L*": 42, "a*": 0, "b*": 0, "C*": 0}, "sunlight_absorbed_by_an_opaque_piece_percent": 87, "daylight_through_a_10_nm_film_percent": 86, "width_of_hyperbolic_range_eV": 0.0, "absorption_of_a_small_sphere_in_water_um2_per_um3": {"400 to 700 nm": 5.0, "700 to 1350 nm": 3.0}, "mean_interband_ε2_from_800_to_2500_nm": 1.4}, "ground_state": {"method": "r²SCAN", "program": "dft", "energy_above_hull_meV_per_atom": 169, "magnetic_order": "none"}, "notes_on_the_results": {"notes": ["In this method it is a semimetal, whose few free carriers depend on how the Fermi level is smeared. Their plasma energy comes out about 0.8 eV (0.8 across c and 0.7 along c), which is too rough to count as a value, and the plasmon gets none either.", "Up to 8 eV, the mean ε₂ of the transitions between bands has local peaks of 2.1 at 0.5 eV and 2.9 at 6.3 eV. It first reaches 1 at 0.30 eV.", "The absorption of a small sphere of it in water has no strong, clear peak between 0.5 and 5 eV, but rises to 19 μm² per μm³ by 5 eV. The sphere's plasmon needs ε₁ near −3.5 and a small ε₂.", "The remaining notes are on the crystal's structure and ground state.", "The crystal's relaxation moved far from the starting structure."]}, "run_times": {"this_property": ["r²SCAN single point with independent-particle optics (8 atoms, 800 k-points, 30 empty bands): 15 min on 4 vCPUs (AMD EPYC)."]}}